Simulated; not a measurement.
{"formula": "NdCuO2", "space_group": "R-3m", "property": "lattice thermal conductivity", "of": {"temperature_K": 600}, "method": {"name": "the phonons' Boltzmann equation with three-phonon, four-phonon and isotope scattering, and wave-like tunnelling between branches, on forces from r²SCAN", "program": "Our DFT code, phono3py 4.13 and FourPhonon 1.3, with our own scripts for the force constants", "known_error": "In our tests near 300 K, some in PBEsol, crystals that were too anharmonic for this method or had imaginary modes came out at 0.3 to 4 times the measured value."}, "notes": ["Wavevectors q are in the reciprocal axes of the conventional cell.", "Our tests of these vibrations against measurement had no crystal with a partly filled 4f shell in the core.", "The remaining notes are on the crystal's structure and ground state.", "Nd is calculated as trivalent, with its 4f electrons held in the core, so their moment and levels are left out. Its PAW file is pslibrary's, regenerated with an added f projector that was set by agreement with VASP.", "r²SCAN binds monovalent Cu in oxides too weakly against divalent Cu and the metal, by about 0.1 eV for each Cu atom in our test against measurement. So it makes Cu₂O unstable against CuO and Cu, though the real one is stable.", "r²SCAN puts Cu's and Ag's filled d levels too high, so such a compound's gap is typically 0.8 to 1.5 eV too narrow, and can close."], "caution": "Some of these results are doubtful; see the notes after them.", "structure": {"cell": {"a": 3.746, "c": 17.009}, "sites": [["Nd", "3a", 0, 0, 0], ["Cu", "3b", 0, 0, 0.5], ["O", "6c", 0, 0, 0.3943]], "relaxed_in": "r²SCAN", "starting_structure": "a measured one from the Crystallography Open Database"}, "values": {"conductivity_W_per_m_K": null}, "ground_state": {"method": "r²SCAN", "program": "our DFT code", "energy_above_hull_meV_per_atom": 38, "magnetic_order_without_4f_moments": "none"}, "notes_on_the_results": {"notes": ["The conductivity isn't settled, since at 600 K the calculated widths of its phonons are on average 9.5% of their frequencies, and we trust this perturbation theory only up to 8%. Without four-phonon scattering, whose calculated rates are unsure once they are so high, the mean width would be 6.1%. The fitted force constants give no imaginary phonon.", "The solution itself came to 2.56 W/(m K), as a mean over directions. That and the figures below may be far off, and count as no values. In our tests, crystals that were too anharmonic mostly came out at 0.4 to 0.9 times their measured conductivities, but CuI at 4 times. The force constants were fitted to the forces in 108 randomly displaced supercells, with Born charges found by perturbation theory in our DFT code with r²SCAN.", "By direction, the solution came to 2.58 W/(m K) in the plane of a and b, and 2.50 along c.", "The heat capacity is 2.28 MJ/(m³ K). In displacements as large as classical thermal motion's, the cubic forces are 29% of the harmonic ones. The strongest bonds set that figure, which says little of a loosely held atom. Over all the modes, most of which carry little heat, the phonons' widths are on average 9.5% of their frequencies, and would be 6.1% without four-phonon scattering. Four-phonon collisions make 36% of the scattering of those that carry the heat.", "Half of the heat is carried by phonons below 58 cm⁻¹, and nine tenths below 171, in a spectrum that reaches 721 and whose widest gap runs from 448 to 603. Half is carried by free paths of over 6.4 nm, in modes that hold 2.5% of the heat capacity. Half is carried by phonons that are faster than 2.7 km/s, and half by those that live longer than 2.7 ps. These medians follow whichever modes still carry the heat, so more scattering can raise them.", "By frequency, in steps of 50 cm⁻¹ from zero, the shares of the heat are 43, 26, 16, 7, 1, 1 and 2%, with 4% above 350. By branch, counted from the lowest at each wavevector, the first 6 carry 35, 30, 5, 7, 14 and 3%, and the other 6 together 6%.", "These are the 8 modes with the largest shares of the heat on this mesh of 3,249 wavevectors, each with its number of equivalent wavevectors, its frequency, speed and lifetime, and their joint share: branch 1 at q = (1/19, 0, 1/3), ×6, 20 cm⁻¹, 2.7 km/s, 41 ps, 2.5%; branch 2 at q = (1/19, 0, 0), ×6, 16 cm⁻¹, 2.9 km/s, 34 ps, 2.3%; branch 1 at q = (1/19, 2/19, 1/3), ×12, 36 cm⁻¹, 3.9 km/s, 12 ps, 2.1%; branch 2 at q = (0, 1/19, 1/3), ×6, 26 cm⁻¹, 3.4 km/s, 20 ps, 1.8%; branch 1 at q = (1/19, 1/19, 1/3), ×12, 30 cm⁻¹, 2.9 km/s, 15 ps, 1.5%; branch 1 at q = (0, 1/19, 1/3), ×6, 18 cm⁻¹, 2.6 km/s, 24 ps, 1.3%; branch 2 at q = (1/19, 0, 1/3), ×6, 25 cm⁻¹, 3.5 km/s, 14 ps, 1.3%; branch 2 at q = (0, 1/19, 2/3), ×6, 33 cm⁻¹, 4.0 km/s, 14 ps, 1.3%. The modes nearest Γ also stand for the longer waves that the mesh misses, so their shares, and those of the lowest frequencies, depend on the mesh. The four-phonon rates are sampled at random, so the lifetime and share of a mode that is scattered mostly that way can be far off.", "It would be 122% higher without four-phonon scattering, the same with one isotope of each element, and 1% lower by relaxation times, which treat every collision as resisting the flow. The rise without four-phonon scattering is more than those collisions' share suggests, partly since it rests on modes with little other scattering, which are sampled coarsely. Tunnelling between modes gives 9% of it, or 0.23 W/(m K), which is left out of the shares of the heat above. Our own correction for the longest sound waves, which phono3py's mesh samples poorly, gives 5% of the conductivity. In grains of 100 nm, whose walls scatter every phonon, it is 2.21 W/(m K), or 86% as much. That includes 0.24 W/(m K) of tunnelling, which was calculated again with the walls' scattering added to the modes' widths. Of the heat in those grains, tunnelling aside, half is carried below 66 cm⁻¹ and nine tenths below 192, and the lowest three branches carry 66%. Tunnelling isn't calculated again for the mean values without four-phonon scattering and with one isotope of each element, but is held at 0.23 W/(m K).", "By the fitted force constants, the lowest optical mode at Γ is 114 cm⁻¹, moving the atoms mostly perpendicular to c, with 70% of its kinetic energy on Cu and 30% on Nd; and the lowest mode of the waves that double the cell, at q = (0, 1/2, 1), is 8 cm⁻¹, with 68% of its kinetic energy on Nd and 24% on Cu. Under 40 cm⁻¹ the fit can be off by tens of cm⁻¹, and can hide a weak instability. A mode can be low because its atoms are heavy, so these shares needn't show which atom is held most loosely.", "At 600 K its phonons are strongly damped. Heat then also shifts their frequencies, which is left out, and can change the value by a third or more. The 4f levels of Nd, which scatter phonons and hold heat in a real crystal, are left out.", "Its harmonic spectrum, by frozen waves, leaves it unsettled whether any mode is imaginary. The lowest came out at 1i cm⁻¹ at q = (0, 1/2, 1)."]}, "run_times": {"this_property": ["Drawing of randomly displaced supercells: 1 s on 4 vCPUs (AMD EPYC).", "Our DFT code, r²SCAN single point, 108 runs: from 7 s (32 atoms, 4 k-points) to 26 s (32 atoms, 2×2×2 k-mesh) on 4 vCPUs (AMD EPYC), summing to 26 min.", "Our DFT code, r²SCAN single point, 4 runs (32 atoms, 18 k-points): 13 to 16 s each on 16 vCPUs (AMD EPYC), summing to 59 s.", "Our DFT code, r²SCAN DFPT permittivity and Born charges with their ground state (4 atoms, 196 k-points, 256-point k-mesh for the field's response in a reduced basis, 1,944-point k-mesh for the sum of the electric susceptibility): 2.0 min on 4 vCPUs (AMD EPYC).", "phono3py and FourPhonon, phonon Boltzmann transport with three-phonon scattering and randomly sampled four-phonon processes, after a fit of force constants to given forces (4 atoms, 3,249 three-phonon q-points): 2.1 min on 16 vCPUs (AMD EPYC).", "Together these used 2.7 vCPU-hours."]}}